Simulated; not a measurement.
{"formula": "Zr6IrZn", "space_group": "R-3", "property": "Mössbauer parameters", "of": {"nucleus": "193Ir"}, "method": {"name": "r²SCAN", "program": "dft", "known_error": "These runs use's own PAW data, which differ from the ground state's."}, "notes": ["Spin–orbit coupling is left out, which can move the gradients at and beside Ir. In our tests it moved some heavy elements' by next to nothing, and Bi's in Bi₂Se₃ by over half."], "values": {"sites": {"Ir": {"isomer_shift_mm_per_s": 1.71, "quadrupole_splitting_mm_per_s": 0.78, "Vzz_1e21_V_per_m2": 5.07, "asymmetry": 0, "Vzz_axis": "along c"}}}, "structure": {"cell": {"a": 7.982, "c": 8.902}, "sites": [["Zr", "18f", 0.0072, 0.2406, 0.235], ["Ir", "3a", 0, 0, 0], ["Zn", "3b", 0, 0, 0.5]], "relaxed_in": "r²SCAN", "starting_structure": "a calculated one from the Alexandria database"}, "ground_state": {"method": "r²SCAN", "program": "dft", "energy_above_hull_meV_per_atom": 80, "magnetic_order": "none"}, "notes_on_the_results": {"notes": ["The parameters are for atoms at rest. Velocities are for the γ ray of 73 keV. The splitting has the sign of eQVzz, for the ground level's tabulated quadrupole moment Q of +751 mb (Stone, IAEA, INDC(NDS)-0833, 2021).", "By Löwdin's projections in the DFT code, Ir's d orbitals hold 7.95 electrons, and dxy + dx²−y² − (dxz + dyz)/2 − dz² is +0.02, with z along the axis of Vzz. These counts move charge from anions to cations, so they compare only between sites with like neighbours, and to about 0.03 electron. A positive imbalance makes Vzz more positive, but uneven p orbitals, which aren't counted, often outweigh it.", "The isomer shift is against Ir metal, from the density at the nucleus by a straight line that is fitted to the measured shifts of 7 sites. So few sites make the known error itself unsure, and five of them are complex ions, which we calculated in salts of our own choice."]}, "run_times": {"this_property": ["r²SCAN single point with electric field gradients (8 atoms, 2,662 k-points): 99 s on 4 vCPUs (Intel Xeon).", "r²SCAN single point with electric field gradients on a coarser k-mesh as a check (8 atoms, 1,088 k-points): 85 s on 4 vCPUs (Intel Xeon).", "r²SCAN single point (8 atoms, 648 k-points): 24 s on 4 vCPUs (AMD EPYC).", "Together these used 14 vCPU-minutes."]}}